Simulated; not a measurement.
{"formula": "ScFePt2", "space_group": "P4/mmm", "property": "orbital make-up of the electronic states", "method": {"name": "r²SCAN, with Löwdin's projections of the states", "program": "our DFT code", "known_error": "In our tests on 61 crystals, our DFT code and VASP agreed within 0.05 eV on a centre and 1 point on a share nine times in ten, but another choice of orbitals often changes a share by 10 to 60% of itself, and typically moves a centre by 0.1 eV, or by 0.3 for an early metal's d and 0.7 for a metal's p."}, "notes": ["Our DFT code projects the states on free atoms' orbitals, made orthogonal by Löwdin's method, and our own script averages over energy, so counts and shares are approximate.", "A shell's centre is the mean energy of the middle 80% of its filled states, over all its element's atoms, and its marks are the means around their 10% and 90% points. Its count includes its share of the bonds, so a formally empty shell has one too.", "Energies are from the Fermi level, and states are counted down to −12 eV, or −17 for Sc 3d. A shell may have gaps between its marks, so its centre is a mean and needn't be a level. Weight in a distant band can pull a mark far out, and the centre too.", "Densities of states are of both spins, and are converged to about 5%, except beside narrow peaks and in dips. Those at the Fermi level are averaged over about 0.1 eV, so beside a steep edge they take in its tail.", "The rest of the states lies in shells that aren't named, such as most elements' outer s, or in no orbital, as between the atoms. Most metals' empty p shells aren't projected on, so their neighbours' counts and shares take in part of that weight.", "The d shell of Sc is wide enough to take in part of the neighbours' states, so its weight in the filled states and at the Fermi level can be too high.", "These states are calculated without spin–orbit coupling, which would split Pt 5d.", "The remaining notes are on the crystal's structure and ground state.", "r²SCAN puts the magnetic metals Cr, Fe and Co too low in energy beside many of their compounds, so one that has been made can seem unstable, most of all where that element is among its competing phases.", "r²SCAN can give a metal moments that are too large, or that the real one lacks, and can choose the wrong order."], "values": {"filled_shells": {"Sc 3d": {"electrons_per_atom": 1.9, "centre_eV": -3.2, "lower_mark_eV": -5.8, "upper_mark_eV": -0.5}, "Fe 3d": {"electrons_per_atom": 6.6, "centre_eV": -2.95, "lower_mark_eV": -5.2, "upper_mark_eV": -0.6}, "Pt 5d": {"electrons_per_atom": 9.0, "centre_eV": -3.89, "lower_mark_eV": -5.6, "upper_mark_eV": -2.0}}, "states_at_the_fermi_level_per_eV_per_atom": 0.34, "mean_states_per_eV_per_atom_in_ranges_from_the_fermi_level": {"−1.5 to 0 eV": 0.56, "−0.3 to 0 eV": 0.38, "0 to 0.3 eV": 0.4, "0 to 1.5 eV": 0.64}, "shares_at_the_fermi_level_percent": {"Fe 3d": 35, "Pt 5d": 25, "Sc 3d": 18, "the rest": 22}, "states_at_the_fermi_level_per_eV_per_atom_of_its_element": {"Sc 3d": 0.25, "Fe 3d": 0.48, "Pt 5d": 0.18}}, "structure": {"cell": {"a": 4.051, "c": 3.746}, "sites": [["Sc", "1a", 0, 0, 0], ["Fe", "1c", 0.5, 0.5, 0], ["Pt", "2e", 0, 0.5, 0.5]], "relaxed_in": "r²SCAN", "starting_structure": "a calculated one from the Alexandria database"}, "ground_state": {"method": "r²SCAN", "program": "our DFT code", "energy_above_hull_meV_per_atom": 69, "magnetic_order": "antiferromagnetic"}, "notes_on_the_results": {"notes": ["Within 1.5 eV of the Fermi level the density of states, per eV and atom and averaged over about 0.1 eV, is highest (1.09) at +0.75 eV. It stays above half of that from +0.48 to +1.03 eV. Within 1.5 eV of the Fermi level it is lowest (0.34) at −0.05 eV."]}, "run_times": {"this_property": ["Our DFT code, r²SCAN single point with density of states (8 atoms, 360 k-points, 2,592-point k-mesh for the density of states, spin-polarised): 25 s on 16 vCPUs (AMD EPYC)."]}}